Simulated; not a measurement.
{"film": "TiSi2", "face": "C49-TiSi₂(021)", "precursor": "Ti(CH3)Cl3", "co_reactants": ["SiH2Cl2"], "about": "A calculated cycle of thermal atomic layer deposition (ALD), in growth on one face of the film itself, so it says nothing of nucleation on another material. Its values are calculated, and use a measurement only where they say so. The precursor and the process may never have been tried, and volatility wasn't calculated. * marks an adsorbed species, (g) a gas and (s) a solid. Formulas show which atoms are joined, and no multiple bonds.", "caveat": "In rev-vdW-DF2's tests of this slab with Cl, CO and an adatom, a finer k-mesh than the energies' moved an energy of adsorption by up to 0.010 eV (0.7%), a wider cell (where the site was the same) by 0.01 eV (0.8%), and more held layers by 0.04 eV (3.3%), where the percentages are of those energies' mean size. By rev-vdW-DF2's static energies this ending would take up more Si even at the film's Si-poor limit, so a lone fragment here binds to a face that would probably be partly covered. The solid TiSi2 of a cycle's reactions is the usual form, against which this one's static energy is -0.015 eV an atom in rev-vdW-DF2. The film is taken to be this form of the crystal, though it may grow in another, or be amorphous.", "series": ["Thermal ALD on C49-TiSi₂(021) with SiH2Cl2, in which the metal's precursor changes", "Thermal ALD on C49-TiSi₂(021) from Ti(CH3)Cl3, in which the co-reactant changes", "Thermal ALD from Ti(CH3)Cl3 and SiH2Cl2, in which the film or its face changes"], "conditions": "Ti(CH3)Cl3 at 10 Pa for 2 s, then SiH2Cl2 at 100 Pa for 10 s, each followed by 5 s in vacuum.", "method": {"slab": "The slab was cut from the crystal at rev-vdW-DF2's lattice (a = 3.537, b = 13.585, c = 3.572 Å), and is 8.6 Å thick, with its lowest 56% of atoms held and Si outermost. In rev-vdW-DF2 it had the lowest surface energy, by only 0.1%, of 34 endings of 9 low-index faces that aren't polar, each in its smallest cell, at chemical potentials midway between those of the film's equilibria with its two neighbouring solids.", "dft": "Plane-wave PAW DFT in our DFT code. Each adsorbed fragment and each step was calculated alone on a slab about 11 to 14 Å wide. Learned potentials proposed poses and paths, and rev-vdW-DF2 gave the structures and the adsorbates' harmonic vibrations. r²SCAN+rVV10, optB88-vdW and RPBE are single points on those. optB88-vdW is close kin to rev-vdW-DF2, so their agreement shows little. RPBE has no dispersion, and can leave a molecule unbound on those structures, which acts as a false barrier to its landing, so its kinetics means little for bulky precursors.", "network": "The steps were listed by rule: the loss of each ligand, the scissions of small fragments, chosen transfers of H and of ligands, and the ways to volatile products. A step outside that list may be faster. A metal complex or silane that any of our cycles doses is taken only in the pose in which it lands, even where a step makes it on the face. Some have a form that is lower by 0.2 to about 2 eV, so such a step can be far too slow. No step here joins C* to C2*, which can matter. ", "rates": "Harmonic transition-state theory, on the adsorbates' own modes less a saddle's lowest, with those under 50 cm⁻¹ raised to that, and ideal gases with their full entropy. There's no tunnelling, and equivalent paths count once. Diffusion and a molecule's landing in its adsorbed state are assumed to have no barrier. An atom joins or leaves a solid, with no barrier, as a bare adatom. On a flat face a lone one usually lies well above the solid, so the last ligand may leave more easily at a real step or island. A metal atom can also do so with one of the face's O, as at a kink, and in a further run with one halogen. Either can give etching, which may or may not be real. Where DFT's layers of a compound film's own elements, or of Al or Zn, gather into islands, atoms also pass straight between those and the solids, which can speed etching as well as growth, though a step's values are a lone adatom's. Other atoms first have to leave theirs.", "simulation": "Our own mean-field rate equations, with 15 sites a nm² and nothing fitted to measurements, ran from the clean face for up to 100 cycles. Residues can go on building up for thousands, so even a growth that isn't marked as still changing may later fall, or stop. By-products never return, one with a metal, Si or B but no C or H leaves no faster than its vapour pressure in that functional allows (where it isn't also a reactant, and the calculated solids and 100 Pa of O2 can make it up; RPBE's is often many powers of ten above the others', and can give false etching), and the face keeps its structure. In a cycle, residues stay on top and block the face, and a solid that their chemical potentials favour is only noted. The precursor was also run by itself, on the steps that all its cycles on this face share, and once more with its metal's carbides, nitrides, oxides and phosphides free to grow and one atomic layer of the film within reach. Any carbon of its own can also become graphite, with no barrier, in a third such run, and in no other. In those three its own O, and its N except on a nitride, are crowded as its other fragments are. No other solid has a surface of its own, so the model can miss the growth of an oxide that ends a real window. The cycles ended sooner only where they repeated exactly, or were very slow to integrate. Any others are marked as still changing if their deposit varied by over 5% plus 0.005 atoms a nm² in the last 30, unless they swing. A swing's mean can depend on the time steps. The metal and each calculated compound of the film's two elements can grow, with no barrier to nucleation or to mixing, though a bare metal atom reaches a compound only through its pure solid, and one atomic layer of the earlier film can react in each cycle, or in the whole of a reactant's run by itself. Many windows rest on that depth. Si or B that nothing takes up stays adsorbed, so its dose limits itself by assumption. Bare foreign adatoms that are under 1e-20 a site name no solid, unless the face also holds islands of them, or bare carbon chains.", "crowding": "A fragment's binding weakens as in DFT's layers of it, or of one with the same two or more atoms other than H, and steeply beyond the densest, which a small cell can make too sharp for a large ligand. Any other, and NH3, is raised by the layer's spreading pressure times its van der Waals footprint, and if it's volatile by at most its binding. Any attraction in DFT's layers is left out, unless single atoms gather into islands. A gas with a calculated vapour pressure counts as volatile above 1e-4 Pa, a sharp switch that can itself start or stop the growth. Only this cycle's own layers lend their curves, so another cycle on this face may crowd the same fragment differently. A molecule that may lie on top of the layer takes almost no room, so one that evaporates slowly can pile up past a layer. A metal complex's saddle is raised as its reactants are, and any other by the mean of its two sides. There are no hydrogen bonds between unlike species, so NH3 and H2O are hindered too much. In 5678 of our rev-vdW-DF2 calculations of a fragment or a saddle in a layer of another, made after this rule was chosen, the mean rise was 0.52 eV, and 0.80 eV by this rule, whose mean error was 0.50 eV (77% of the rises' mean size). 40% of those layers were of O, CO, Cl or F, and 75% on pure metals. A full layer can jam, since a step's products need their whole size in it, which can give a false lack of growth. Growth can be very sensitive to those sizes: making one residue 7% smaller cut one cycle's a hundredfold, and giving fragments that differ only in H their own sizes, in place of one, moved some onsets by over 200 K, in several functionals alike. The model also assumes that H crowds only H, that bare metal atoms crowd only each other, that a co-reactant's own O, N, halogen, Si, B, Al or Zn species crowd only each other (but for O beside a halide or oxide precursor), and that all the rest crowd each other. In DFT's layers those groups do crowd each other. The assumption stands in for a real layer's defects and for reactions on top of it, so the groups' amounts can add up to more than a real face holds. One further run has a single group."}, "checks_against_measurements": ["This model missed our pass mark against published processes (70% of each outcome right, and temperatures within 50 K, better than guessing their median and 75% in order). So did an earlier version, whose cases guided its changes. It ran at its own doses, on flat faces, and is fitted to no case, but wasn't built blind to any. Growth counted, self-limited or not, at any temperature that the paper tried, unless one foreign solid stayed favoured. The figures are rev-vdW-DF2's. Its new cases are too few for a pass. Of 6 processes that grew the metal, it grew it in 3, but all of those are just old cases with one more dose. In 6 that grew an oxide or a nitride, it grew no metal, but nothing else either. For 7 precursors, its temperatures of decomposition were a mean 219 K from the published ones (42% of the absolute temperature; +162 K with its sign), or 120 K (23%; +40 K) if their carbon can become graphite, against 85 K for guessing their median. Many of the published ones are only upper bounds, and one is disputed. On the old cases, which are no test of the changes, it grew the metal in 19 of the 24 that did (RPBE in 4, and rev-vdW-DF2 in 2 if every adsorbate crowds every other), and wrongly in 3 of the 11 that didn't. It was off by 78 K (16%; +58 K) in 18 lowest reported temperatures of growth, against 47 K for guessing, and by 267 K (50%; +255 K) in 8 of decomposition, or 126 K (24%; +37 K) with graphite, against 86 K. Temperatures outside 50 to 650 °C count as those ends, and without graphite 9 of the 15 precursors didn't decompose below 650 °C. Most of the processes that grew the metal burn the ligands of Ru, Rh or Ir, and none confirms the model's growth from a chloride, or of a silicide or an aluminide.", "The model also missed our pass mark on published processes for Co, Cu, Ni, Pt, W and four nitrides, with no silicide or aluminide among them. They were listed beforehand, but the model was then changed after runs on closely related cycles, and a few weren't calculated. In rev-vdW-DF2 it grew the metal in 13 of 15 that did (7 if every adsorbate crowds every other, and 4 in RPBE), though two of those were only a Cu precursor's own decomposition. The count stayed at 13 until more of nitrogen's steps were added, which made it 14, but that came after these results had been seen, so the gain is no test. It grew the metal in just 2 of 12 more that had been set aside as poorer tests. It grew a conducting nitride in 2 of 10 that did, and only from 450 °C. Of 28 that gave an oxide, another nitride or nothing, it wrongly grew the conductor in 11 (4 with that crowding), and nothing in 14. With O₂ or O₃ as the only co-reactant, all 12 processes of Co, Cu, Ni and W really gave oxides, but it gave the metal in 7. It was off by a mean 122 K (23% of the absolute temperature; +89 K with its sign) in 11 lowest reported temperatures of growth, most of all on the nitrides, against 79 K for guessing their median. In 11 temperatures of decomposition, many only bounds and none on Cu or Ni, it was off by 264 K (51%; +264 K), or 135 K (26%; +84 K) with graphite, against 66 K. Those figures count as 650 °C the 2 that didn't grow below that, and the 7 that didn't decompose (1 with graphite).", "Against the tabulated enthalpies of 26 whole reactions of 12 precursors (halides, carbonyls and RuO₄), for each molecule of precursor, the mean absolute error was 1.57 eV (47% of the mean size) in rev-vdW-DF2, 1.59 (47%) in r²SCAN+rVV10, 1.94 (57%) in optB88-vdW and 1.76 (52%) in RPBE. Every one was too far uphill in every method, so the methods' spread doesn't show this error. VASP repeated three of them in all but RPBE, and was a further 0.05 to 0.36 eV uphill (2% to 13% of the error). In rev-vdW-DF2, 93 differences between them of over 0.3 eV (5.1 on average) were 15% off, and 95% had the right sign. So rev-vdW-DF2 missed our pass mark (0.5 eV and 15%). For 3 that burn two precursors' ligands, the mean absolute error was 5.53 eV (8.9% of the mean size) in rev-vdW-DF2, 4.46 (7.1%) in r²SCAN+rVV10, 5.67 (9.1%) in optB88-vdW and 4.88 (7.8%) in RPBE. So rev-vdW-DF2 missed our pass mark (the same).", "Against 15 barriers of small molecules on Ru, Rh, Ir and NiAl, derived from measurements (three are those of functionals that match molecular beams, one of them RPBE), the mean absolute error was 0.41 eV (46% of the mean size) in rev-vdW-DF2, 0.50 (55%) in r²SCAN+rVV10, 0.35 (39%) in optB88-vdW and 0.16 (18%) in RPBE. On average rev-vdW-DF2 put the 7 from the gas 0.56 eV (77%) too low, the 5 splittings on the surface 0.29 eV (31%) too low and the 3 recombinations 0.28 eV (22%) too high. In rev-vdW-DF2, 29 differences between them of over 0.2 eV (0.87 on average) were 58% off, and 86% had the right sign. So rev-vdW-DF2 missed our pass mark (0.2 eV and 25%, with differences under 50% off and 85% right in sign). RPBE met it. Trends between faces are barely tested. No measured case had a halogen, a precursor or a large ligand, or was on Mo or a silicide.", "Against 9 binding energies of H, O and small molecules on Ru, Rh and Ir, derived from measurements, the mean absolute error was 0.33 eV (29% of the mean size) in rev-vdW-DF2, 0.49 (43%) in r²SCAN+rVV10, 0.33 (29%) in optB88-vdW and 0.29 (25%) in RPBE. In rev-vdW-DF2, all of them were too strong. RPBE's error is mostly that of NH₃ and two alkanes, which it binds too weakly or not at all. In rev-vdW-DF2, 7 differences between them of over 0.2 eV (0.61 on average) were 25% off, and 100% had the right sign. So rev-vdW-DF2 missed our pass mark (0.2 eV and 25%, with differences under 50% off and 85% right in sign). Trends between faces are barely tested. No measured case had a halogen, a precursor or a large ligand, or was on Mo or a compound."], "this_network": {"fragments": 54, "steps": {"with a saddle": 82, "with no saddle on their lowest proposed path": 1, "with an estimated top": 2, "dropped, since a fragment of theirs falls apart by itself": 1}, "layers": 12}, "how_steps_are_given": "Each functional's list is the reaction energy and the barrier (electronic, in eV), and log10 of the rate constant per second at 200, 300 and 400 °C. All are for the bare face, and count from reactants that lie apart, so crowding changes them. A rate is the constant times each reactant's coverage, and a landing's is for one site at its dose's pressure. The bonds and the prefactor are rev-vdW-DF2's, and the prefactor goes with the electronic barrier at 300 °C. The lists of fastest steps rank only scissions, chosen transfers and desorption, and not additions or most other reverse steps, which may be faster.", "cycle": {"simulation": "rev-vdW-DF2's at 425 °C", "outcome": "self-limited growth, with solid C favoured", "its last cycle's balance for each Ti atom, to two figures, without traces but with side reactions, which an endless supply of gas can make huge": "8.1 Ti(CH3)Cl3(g) + 3300 SiH2Cl2(g) → TiSi2(s) + 6.2 TiCl4(g) + 0.86 TiCl3(g) + 3300 SiCl2(g) + 4 C2H2(g) + 3300 H2(g) + 0.76 HCl(g)", "route": "One closed route along that cycle's net flows, for one unit of TiSi2. Others run beside it, so its net reaction needn't be the balance.", "net": {"reaction": "8 Ti(CH3)Cl3(g) + 4 SiH2Cl2(g) → TiSi2(s) + 7 TiCl4(g) + 2 SiCl2(g) + 4 C2H2(g) + 12 H2(g)", "electronic energy, and free energy at 200, 300 and 400 °C with each gas at 1 bar, in eV": {"rev-vdW-DF2": [11.75, 3.21, 1.78, 0.33], "r²SCAN+rVV10": [14.36, 5.81, 4.39, 2.94], "optB88-vdW": [12.05, 3.5, 2.07, 0.63], "RPBE": [12.01, 3.46, 2.04, 0.59]}, "agreement": "The functionals agree on the sign at 300 °C, where they differ by up to 2.61 eV, or 102% of its mean size.", "by_other_methods": {"about": "Enthalpy at 298 K, partly from measurement. The gases and the solid's free atoms are in each method, in Gaussians, with rev-vdW-DF2's vibrations. The atoms condense by their elements' measured enthalpies of sublimation (CRC Handbook, 2000), and a compound forms from its elements in rev-vdW-DF2. It has no spin–orbit coupling, whose lowering of a heavy atom would put deposition further downhill. No rate or simulation uses it. Against the tabulated enthalpies of 12 reductions of gaseous halides and oxides by H₂, the mean absolute error was 0.46 eV (20% of the mean size) in ωB97M-V, 0.55 (23%) in ωB97M(2) and 0.35 (15%) in CCSD(T). So ωB97M-V missed our pass mark (0.5 eV and 15%). On the 26 reactions by which the slabs' methods were checked, the mean absolute error was 0.72 eV (21% of the mean size) in ωB97M-V, 0.85 (25%) in ωB97M(2) and 0.32 (9.4%) in CCSD(T). On the 3 that burn ligands, the mean absolute error was 1.68 eV (2.7% of the mean size) in ωB97M-V, 1.68 (2.7%) in ωB97M(2) and 0.32 (2.1%) in CCSD(T) (on the 1 that gave a value). No scored case had Rh or Ir.", "enthalpy_at_25_°C_eV": {"CCSD(T)": 11.02, "ωB97M-V": 11.69, "ωB97M(2)": 10.84}}}, "doses": [{"dose": "Ti(CH3)Cl3", "sum": "8 Ti(CH3)Cl3(g) + 4 Si* → 2 TiSi2(s) + 6 TiCl4(g) + 12 H2(g) + 4 C2*", "steps": [{"step": "Ti(CH3)Cl3(g) → Ti(CH3)Cl3*", "times": "8", "rev-vdW-DF2": [-0.45, 0.0, 3.8, 3.8, 3.7], "r²SCAN+rVV10": [-0.47, 0.0, 3.8, 3.8, 3.7], "optB88-vdW": [-0.57, 0.0, 3.8, 3.8, 3.7], "RPBE": [0.28, 0.28, -3.0, -2.2, -1.6]}, {"step": "Ti(CH3)Cl3* → Ti(CH3)Cl2* + Cl*", "times": "8", "note": "Its top is the highest of several saddles.", "rev-vdW-DF2": [-1.47, 0.13, 10.9, 11.1, 11.3], "r²SCAN+rVV10": [-1.61, 0.14, 10.8, 11.0, 11.2], "optB88-vdW": [-1.28, 0.14, 10.8, 11.0, 11.2], "RPBE": [-0.46, 0.36, 8.4, 9.1, 9.5], "bonds_at_the_saddle": "Ti–Cl 2.25 Å", "log10_prefactor": 12.2}, {"step": "Ti(CH3)Cl2* → TiCl2* + CH3*", "times": "8", "rev-vdW-DF2": [-0.71, 0.25, 10.7, 11.1, 11.4], "r²SCAN+rVV10": [-0.74, 0.27, 10.4, 10.9, 11.2], "optB88-vdW": [-0.63, 0.23, 10.8, 11.2, 11.5], "RPBE": [-0.91, 0.0, 13.0, 13.1, 13.1], "bonds_at_the_saddle": "Ti–C 3.02 Å", "log10_prefactor": 13.3}, {"step": "TiCl2* → TiCl* + Cl*", "times": "2", "rev-vdW-DF2": [-0.32, 0.29, 9.6, 10.2, 10.5], "r²SCAN+rVV10": [-0.4, 0.14, 11.2, 11.5, 11.7], "optB88-vdW": [-0.3, 0.27, 9.9, 10.4, 10.7], "RPBE": [-0.35, 0.02, 12.5, 12.6, 12.6], "bonds_at_the_saddle": "Ti–Cl 3.16 Å", "log10_prefactor": 12.7}, {"step": "TiCl* → Ti* + Cl*", "times": "2", "rev-vdW-DF2": [0.67, 1.21, -0.9, 1.4, 2.9], "r²SCAN+rVV10": [0.66, 1.35, -2.4, 0.1, 1.9], "optB88-vdW": [0.74, 1.2, -0.8, 1.4, 3.0], "RPBE": [0.89, 1.53, -4.3, -1.5, 0.5], "bonds_at_the_saddle": "Ti–Cl 2.95 Å", "log10_prefactor": 12.0}, {"step": "TiCl2* + Cl* → TiCl3*", "times": "6", "rev-vdW-DF2": [0.18, 0.63, 5.9, 7.1, 7.9], "r²SCAN+rVV10": [0.18, 0.71, 5.0, 6.3, 7.3], "optB88-vdW": [0.02, 0.45, 7.8, 8.6, 9.2], "RPBE": [0.4, 0.49, 7.4, 8.3, 9.0], "bonds_at_the_saddle": "Ti–Cl 3.35 Å", "log10_prefactor": 12.6}, {"step": "TiCl3* + Cl* → TiCl4*", "times": "6", "rev-vdW-DF2": [1.39, 1.39, -0.5, 2.0, 3.7], "r²SCAN+rVV10": [1.55, 1.55, -1.8, 0.9, 2.8], "optB88-vdW": [1.29, 1.31, -0.1, 2.3, 4.0], "RPBE": [0.34, 0.88, 4.5, 6.1, 7.2], "bonds_at_the_saddle": "Ti–Cl 2.37 Å", "log10_prefactor": 14.3}, {"step": "TiCl4* → TiCl4(g)", "times": "6", "rev-vdW-DF2": [0.44, 0.44, 11.6, 12.2, 12.6], "r²SCAN+rVV10": [0.45, 0.45, 11.5, 12.1, 12.5], "optB88-vdW": [0.56, 0.56, 10.3, 11.2, 11.7], "RPBE": [-0.24, 0.0, 13.0, 13.1, 13.1], "log10_prefactor": 16.1}, {"step": "CH3* → CH2* + H*", "times": "8", "rev-vdW-DF2": [0.42, 0.92, 4.4, 5.9, 6.9], "r²SCAN+rVV10": [0.42, 1.0, 3.5, 5.1, 6.3], "optB88-vdW": [0.41, 0.94, 4.1, 5.7, 6.7], "RPBE": [0.51, 1.01, 3.4, 5.1, 6.2], "bonds_at_the_saddle": "C–H 1.79 Å", "log10_prefactor": 13.9}, {"step": "CH2* → CH* + H*", "times": "8", "rev-vdW-DF2": [-0.33, 0.75, 6.2, 7.3, 8.2], "r²SCAN+rVV10": [-0.45, 0.84, 5.2, 6.6, 7.5], "optB88-vdW": [-0.29, 0.82, 5.4, 6.8, 7.7], "RPBE": [-0.23, 0.87, 4.9, 6.3, 7.3], "bonds_at_the_saddle": "C–H 1.64 Å", "log10_prefactor": 14.0}, {"step": "Ti* → Ti(s)", "times": "2", "reaction_energy_eV": {"rev-vdW-DF2": 0.47, "r²SCAN+rVV10": 0.6, "optB88-vdW": 0.43, "RPBE": 0.49}}, {"step": "1/2 Ti(s) + Si* → 1/2 TiSi2(s)", "times": "4", "reaction_energy_eV": {"rev-vdW-DF2": -0.81, "r²SCAN+rVV10": -0.82, "optB88-vdW": -0.71, "RPBE": -0.78}}, {"step": "2 H* → H2*", "times": "12", "note": "Its top is the highest of several saddles.", "rev-vdW-DF2": [0.77, 0.95, 3.6, 5.5, 6.8], "r²SCAN+rVV10": [0.99, 1.16, 1.5, 3.7, 5.3], "optB88-vdW": [0.72, 0.92, 4.0, 5.9, 7.1], "RPBE": [0.57, 0.84, 4.9, 6.5, 7.7], "bonds_at_the_saddle": "H–H 0.77 Å", "log10_prefactor": 13.9}, {"step": "H2* → H2(g)", "times": "12", "rev-vdW-DF2": [0.05, 0.05, 11.1, 11.0, 11.0], "r²SCAN+rVV10": [0.04, 0.04, 11.2, 11.1, 11.0], "optB88-vdW": [0.06, 0.06, 11.0, 10.9, 10.9], "RPBE": [-0.01, 0.0, 11.7, 11.5, 11.4], "log10_prefactor": 11.5}, {"step": "CHC* → C2* + H*", "times": "8", "rev-vdW-DF2": [0.37, 1.25, 1.1, 3.2, 4.7], "r²SCAN+rVV10": [0.26, 1.29, 0.8, 2.9, 4.5], "optB88-vdW": [0.4, 1.29, 0.8, 2.9, 4.5], "RPBE": [0.35, 1.34, 0.1, 2.4, 4.0], "bonds_at_the_saddle": "C–H 1.50 Å", "log10_prefactor": 14.2}, {"step": "C2* → 2 C*", "times": "4", "rev-vdW-DF2": [-0.84, 0.88, 4.4, 6.0, 7.1], "r²SCAN+rVV10": [-0.97, 0.98, 3.3, 5.1, 6.4], "optB88-vdW": [-0.97, 0.83, 4.9, 6.4, 7.5], "RPBE": [-0.67, 1.02, 2.9, 4.7, 6.0], "bonds_at_the_saddle": "C–C 1.94 Å", "log10_prefactor": 13.7}, {"step": "CH* + C* → CHC*", "times": "8", "rev-vdW-DF2": [0.67, 1.46, -2.6, 0.1, 2.0], "r²SCAN+rVV10": [0.9, 1.62, -4.4, -1.4, 0.7], "optB88-vdW": [0.71, 1.52, -3.3, -0.5, 1.5], "RPBE": [0.62, 1.4, -2.0, 0.6, 2.4], "bonds_at_the_saddle": "C–C 1.98 Å", "log10_prefactor": 12.9}]}, {"dose": "SiH2Cl2", "sum": "TiSi2(s) + 4 SiH2Cl2(g) + 4 C2* → TiCl4(g) + 2 SiCl2(g) + 4 C2H2(g) + 4 Si*", "steps": [{"step": "SiH2Cl2(g) → SiH2Cl2*", "times": "4", "rev-vdW-DF2": [-0.33, 0.0, 4.9, 4.8, 4.6], "r²SCAN+rVV10": [-0.33, 0.0, 4.9, 4.9, 4.6], "optB88-vdW": [-0.41, 0.0, 4.9, 4.9, 4.8], "RPBE": [0.16, 0.16, 0.0, 0.5, 0.9]}, {"step": "SiH2Cl2* → SiHCl2* + H*", "times": "4", "note": "Its lowest proposed path had no saddle. Any further barrier is the height of a pose on that path over the lowest one.", "rev-vdW-DF2": [-1.03, 0.04, 12.2, 12.4, 12.4], "r²SCAN+rVV10": [-1.17, 0.05, 12.1, 12.2, 12.3], "optB88-vdW": [-0.89, 0.09, 11.7, 11.9, 12.0], "RPBE": [-0.62, 0.23, 10.2, 10.6, 11.0], "log10_prefactor": 12.7}, {"step": "SiHCl2* → SiCl2* + H*", "times": "4", "rev-vdW-DF2": [-0.21, 0.46, 8.7, 9.5, 10.0], "r²SCAN+rVV10": [-0.31, 0.57, 7.6, 8.5, 9.2], "optB88-vdW": [-0.16, 0.48, 8.5, 9.3, 9.9], "RPBE": [-0.25, 0.52, 8.2, 9.0, 9.6], "bonds_at_the_saddle": "Si–H 2.22 Å", "log10_prefactor": 13.6}, {"step": "SiCl2* → SiCl* + Cl*", "times": "2", "rev-vdW-DF2": [-0.72, 0.4, 8.2, 9.0, 9.5], "r²SCAN+rVV10": [-0.73, 0.6, 6.2, 7.3, 8.0], "optB88-vdW": [-0.6, 0.45, 7.7, 8.5, 9.1], "RPBE": [-0.56, 0.66, 5.4, 6.7, 7.5], "bonds_at_the_saddle": "Si–Cl 2.38 Å", "log10_prefactor": 12.5}, {"step": "SiCl2* → SiCl2(g)", "times": "2", "rev-vdW-DF2": [2.13, 2.13, -4.8, -1.1, 1.5], "r²SCAN+rVV10": [2.53, 2.53, -9.1, -4.6, -1.5], "optB88-vdW": [2.08, 2.08, -4.3, -0.7, 1.9], "RPBE": [1.49, 1.49, 2.0, 4.5, 6.3], "log10_prefactor": 17.6}, {"step": "SiCl* → Cl* + Si*", "times": "2", "rev-vdW-DF2": [-0.18, 0.71, 5.0, 6.3, 7.2], "r²SCAN+rVV10": [-0.22, 0.82, 3.9, 5.4, 6.4], "optB88-vdW": [-0.23, 0.74, 4.7, 6.0, 7.0], "RPBE": [0.05, 0.78, 4.3, 5.7, 6.7], "bonds_at_the_saddle": "Si–Cl 2.57 Å", "log10_prefactor": 12.6}, {"step": "C2* + H* → CHC*", "times": "4", "rev-vdW-DF2": [-0.37, 0.89, 4.1, 5.8, 6.9], "r²SCAN+rVV10": [-0.26, 1.03, 2.7, 4.5, 5.9], "optB88-vdW": [-0.4, 0.88, 4.2, 5.8, 6.9], "RPBE": [-0.35, 0.99, 3.0, 4.9, 6.1], "bonds_at_the_saddle": "C–H 1.50 Å", "log10_prefactor": 13.6}, {"step": "CHC* + H* → C2H2*", "times": "4", "rev-vdW-DF2": [-0.1, 0.41, 8.8, 9.5, 10.0], "r²SCAN+rVV10": [-0.15, 0.45, 8.3, 9.1, 9.7], "optB88-vdW": [-0.12, 0.44, 8.4, 9.2, 9.7], "RPBE": [-0.25, 0.41, 8.7, 9.5, 10.0], "bonds_at_the_saddle": "C–H 1.56 Å", "log10_prefactor": 13.1}, {"step": "C2H2* → C2H2(g)", "times": "4", "rev-vdW-DF2": [2.42, 2.42, -7.8, -3.4, -0.4], "r²SCAN+rVV10": [2.62, 2.62, -9.9, -5.2, -1.9], "optB88-vdW": [2.34, 2.34, -6.9, -2.7, 0.2], "RPBE": [1.76, 1.76, -0.8, 2.3, 4.5], "log10_prefactor": 17.8}, {"step": "1/2 TiSi2(s) → 1/2 Ti(s) + Si*", "times": "2", "reaction_energy_eV": {"rev-vdW-DF2": 0.81, "r²SCAN+rVV10": 0.82, "optB88-vdW": 0.71, "RPBE": 0.78}}, {"step": "Ti(s) → Ti*", "reaction_energy_eV": {"rev-vdW-DF2": -0.47, "r²SCAN+rVV10": -0.6, "optB88-vdW": -0.43, "RPBE": -0.49}}, {"step": "Ti* + Cl* → TiCl*", "rev-vdW-DF2": [-0.67, 0.54, 7.0, 8.0, 8.7], "r²SCAN+rVV10": [-0.66, 0.69, 5.4, 6.7, 7.6], "optB88-vdW": [-0.74, 0.46, 7.9, 8.7, 9.3], "RPBE": [-0.89, 0.64, 5.9, 7.1, 7.9], "bonds_at_the_saddle": "Ti–Cl 2.95 Å", "log10_prefactor": 12.8}, {"step": "TiCl* + Cl* → TiCl2*", "rev-vdW-DF2": [0.32, 0.61, 6.3, 7.5, 8.2], "r²SCAN+rVV10": [0.4, 0.54, 7.1, 8.1, 8.8], "optB88-vdW": [0.3, 0.57, 6.8, 7.8, 8.6], "RPBE": [0.35, 0.37, 8.9, 9.6, 10.1], "bonds_at_the_saddle": "Ti–Cl 3.16 Å", "log10_prefactor": 12.8}, {"step": "TiCl2* + Cl* → TiCl3*", "values": "as above"}, {"step": "TiCl3* + Cl* → TiCl4*", "values": "as above"}, {"step": "TiCl4* → TiCl4(g)", "values": "as above"}]}]}, "competing_reactions": {"fastest_steps_of_each_reactant_and_ligand": {"Ti(CH3)Cl3*": [{"step": "Ti(CH3)Cl3* → Ti(CH3)Cl3(g)", "rev-vdW-DF2": [0.45, 0.45, 12.1, 12.7, 13.1], "r²SCAN+rVV10": [0.47, 0.47, 11.8, 12.4, 12.9], "optB88-vdW": [0.57, 0.57, 10.7, 11.6, 12.1], "RPBE": [-0.28, 0.0, 13.0, 13.1, 13.1], "log10_prefactor": 16.6}, {"step": "Ti(CH3)Cl3* → Ti(CH3)Cl2* + Cl*", "values": "as above"}, {"step": "Ti(CH3)Cl3* + H* → TiCl3* + CH4*", "note": "Its top is the highest of several saddles.", "rev-vdW-DF2": [-1.47, 0.21, 9.1, 9.5, 9.7], "r²SCAN+rVV10": [-1.43, 0.3, 8.1, 8.6, 9.0], "optB88-vdW": [-1.42, 0.41, 6.9, 7.7, 8.2], "RPBE": [-0.85, 0.93, 1.4, 3.1, 4.3], "bonds_at_the_saddle": "Ti–C 2.21 Å, C–H 1.55 Å", "log10_prefactor": 11.3}], "SiH2Cl2*": [{"step": "SiH2Cl2* → SiH2Cl2(g)", "rev-vdW-DF2": [0.33, 0.33, 12.7, 13.1, 13.1], "r²SCAN+rVV10": [0.33, 0.33, 12.7, 13.1, 13.1], "optB88-vdW": [0.41, 0.41, 11.8, 12.4, 12.7], "RPBE": [-0.16, 0.0, 13.0, 13.1, 13.1], "log10_prefactor": 15.9}, {"step": "SiH2Cl2* → SiHCl2* + H*", "values": "as above"}, {"step": "SiH2Cl2* → SiH2Cl* + Cl*", "note": "Its top is the highest of several saddles.", "rev-vdW-DF2": [-1.32, 0.3, 8.7, 9.2, 9.5], "r²SCAN+rVV10": [-1.44, 0.41, 7.5, 8.2, 8.7], "optB88-vdW": [-1.19, 0.47, 7.0, 7.8, 8.3], "RPBE": [-0.82, 0.83, 3.1, 4.6, 5.6], "bonds_at_the_saddle": "Cl–Si 2.56 Å", "log10_prefactor": 11.8}], "CH3*": [{"step": "CH3* → CH2* + H*", "values": "as above"}, {"step": "CH3* → CH3(g)", "rev-vdW-DF2": [2.7, 2.7, -11.0, -6.2, -2.9], "r²SCAN+rVV10": [2.68, 2.68, -10.7, -6.0, -2.7], "optB88-vdW": [2.64, 2.64, -10.3, -5.7, -2.4], "RPBE": [2.16, 2.16, -5.2, -1.4, 1.2], "log10_prefactor": 17.6}]}, "the_precursor_alone": {"about": "One dose and purge of the precursor on the clean face at 400 °C, in rev-vdW-DF2's simulation.", "gases_given_off_less_taken_up_per_nm2": {"H2(g)": 6.2, "Ti(CH3)Cl3(g)": -4.1, "TiCl4(g)": 3.0, "TiCl3(g)": 0.13, "SiCl2(g)": 0.0065, "HCl(g)": 0.0057}, "left_on_each_nm2": {"Si*": 3.8, "C*": 3.5, "C2*": 0.3}, "one_of_its_routes": "1/4 TiSi2(s) + Ti(CH3)Cl3(g) → 1/2 TiSi(s) + 3/4 TiCl4(g) + 3/2 H2(g) + C*", "steps": [{"step": "Ti(CH3)Cl3(g) → Ti(CH3)Cl3*", "values": "as above"}, {"step": "Ti(CH3)Cl3* → Ti(CH3)Cl2* + Cl*", "values": "as above"}, {"step": "Ti(CH3)Cl2* → TiCl2* + CH3*", "values": "as above"}, {"step": "TiCl2* → TiCl* + Cl*", "times": "1/4", "values": "as above"}, {"step": "TiCl* → Ti* + Cl*", "times": "1/4", "values": "as above"}, {"step": "TiCl2* + Cl* → TiCl3*", "times": "3/4", "values": "as above"}, {"step": "TiCl3* + Cl* → TiCl4*", "times": "3/4", "values": "as above"}, {"step": "TiCl4* → TiCl4(g)", "times": "3/4", "values": "as above"}, {"step": "CH3* → CH2* + H*", "values": "as above"}, {"step": "CH2* → CH* + H*", "values": "as above"}, {"step": "CH* → C* + H*", "rev-vdW-DF2": [0.19, 1.5, -1.5, 1.1, 2.9], "r²SCAN+rVV10": [0.19, 1.67, -3.3, -0.5, 1.6], "optB88-vdW": [0.15, 1.51, -1.6, 1.0, 2.8], "RPBE": [0.3, 1.57, -2.3, 0.4, 2.3], "bonds_at_the_saddle": "C–H 1.61 Å", "log10_prefactor": 14.2}, {"step": "2 H* → H2*", "times": "3/2", "values": "as above"}, {"step": "H2* → H2(g)", "times": "3/2", "values": "as above"}, {"step": "Ti* → Ti(s)", "times": "1/4", "values": "as above"}, {"step": "TiSi2(s) → TiSi(s) + Si*", "times": "1/2", "reaction_energy_eV": {"rev-vdW-DF2": 0.1, "r²SCAN+rVV10": 0.0, "optB88-vdW": -0.03, "RPBE": 0.07}}, {"step": "1/2 Ti(s) + Si* → 1/2 TiSi2(s)", "times": "1/2", "values": "as above"}]}, "by_thermodynamics": {"about": "Each reactant's most favourable overall reaction by itself or with the film, whatever its rate, among the calculated solids and this network's gases, by rev-vdW-DF2's free energy at 300 °C.", "Ti(CH3)Cl3": {"reaction": "1/4 TiSi2(s) + Ti(CH3)Cl3(g) → 1/2 SiC(s) + 1/2 TiC(s) + 3/4 TiCl4(g) + 3/2 H2(g)", "electronic energy, and free energy at 200, 300 and 400 °C with each gas at 1 bar, in eV": {"rev-vdW-DF2": [-0.47, -1.2, -1.3, -1.4], "r²SCAN+rVV10": [-0.39, -1.12, -1.22, -1.32], "optB88-vdW": [-0.52, -1.25, -1.35, -1.45], "RPBE": [0.02, -0.71, -0.81, -0.91]}, "agreement": "The functionals agree on the sign at 300 °C, where they differ by up to 0.54 eV, or 46% of its mean size."}, "SiH2Cl2": {"reaction": "1/2 TiSi2(s) + SiH2Cl2(g) → 2 Si(s) + 1/2 TiCl4(g) + H2(g)", "electronic energy, and free energy at 200, 300 and 400 °C with each gas at 1 bar, in eV": {"rev-vdW-DF2": [-0.24, -0.46, -0.5, -0.54], "r²SCAN+rVV10": [-0.2, -0.42, -0.46, -0.5], "optB88-vdW": [-0.43, -0.65, -0.69, -0.73], "RPBE": [-0.13, -0.35, -0.39, -0.43]}, "agreement": "The functionals agree on the sign at 300 °C, where they differ by up to 0.30 eV, or 59% of its mean size."}}, "decomposition_in_the_gas": {"method": "Single points in Gaussian bases in our DFT code, on PBE0-D3(BJ) structures, for the single steps that a search with the learned potential OrbMol-v2 found likeliest. Saddles have transition-state theory's rates, and bonds that break without one a ceiling, from rejoining at every collision. The rates are for 10 Pa of the vapour in 100 Pa of N2, and are forward ones alone, so less is lost where the products rejoin. Surfaces, chains and routes of several steps aren't counted, and can be far faster. Against 5 measured rates of silanes' and aluminium alkyls' eliminations at high pressure, the rates were off by a mean factor of 18.1 in ωB97M-V, 19.8 in PBE0-D3(BJ) and 86.0 in r²SCAN-D4. As free-energy barriers, in ωB97M-V, 8 differences between them of over 0.2 eV (0.68 on average) were 29% off, and 100% had the right sign. So ωB97M-V missed our pass mark (tenfold, with differences under 50% off and 85% right in sign). No transition metal's rate was checked, nor the slowing at low pressure. These rates aren't in the simulation.", "Ti(CH3)Cl3": {"fastest_at_400_°C": "Ti(CH3)Cl3 → TiCl3 + CH3", "log10 of a ceiling on the calculated channels' forward rate per second at 200, 300 and 400 °C": {"ωB97M-V": [-5.4, -1.9, 0.3], "PBE0-D3(BJ)": [-5.9, -2.3, 0.0], "r²SCAN-D4": [-7.2, -3.2, -0.7], "ωB97M(2)": [-7.0, -3.1, -0.6], "CCSD(T)": [-7.2, -3.2, -0.7]}}, "SiH2Cl2": {"fastest_at_400_°C": "SiH2Cl2 → SiHCl + HCl", "log10 of the calculated channels' forward rate per second at 200, 300 and 400 °C": {"ωB97M-V": [-18.9, -13.3, -9.4], "PBE0-D3(BJ)": [-17.4, -12.1, -8.4], "r²SCAN-D4": [-18.2, -12.7, -8.9], "ωB97M(2)": [-19.7, -14.0, -10.0], "CCSD(T)": [-19.3, -13.6, -9.7]}}}}, "simulated_growth": {"about": "Simulated every 25 °C. Growth is the metal's atoms a nm² in the last cycle, and counts from 0.15. It's unlimited, as in chemical vapour deposition, if it's over 30 or if a dose of the precursor by itself still deposits over a quarter as much after 200 to 1,900 s of it, on the shared steps, which lack any traps or routes that this cycle's add. That deposit may then still be changing, by tenfold or more. What one reactant deposits otherwise is named at about that share, and etching is a net loss of the metal. Such rates assume an endless supply of gas. Self-limited growth needn't be saturated, since the cycle may clear the residues that stop a reactant by itself. A window is where growth is self-limited, the metal's share of the deposit is within 9 at.% of the film's, the precursor doesn't go on depositing with its residues, and no foreign solid is named. One is named only if it's favoured at the end of every dose (in unlimited growth, of the precursor's), among the elements and the incomplete set of compounds, nearly all binary, that were calculated. The face also has to hold over one atom a nm² of each of its foreign elements, even if only in whole ligands, so a solid may be favoured within a window too. Of several, the one that gains most for each of its atoms is named, though another may be more stable. Here the precursor by itself gets up to 2,900 s, which end in up to 600 doses of 2 s. All four functionals put every checked deposition from a halide, a carbonyl or RuO4 too far uphill, by about half of its enthalpy's mean size, so a lack of growth, or etching, may be false even where they agree.", "doubt": "The precursor's carbon has no sink in the model's main runs, so any that stays shuts the face, and limits the growth by assumption. A lack of deposition by the precursor alone, or a window's upper end, is therefore no sign that it's stable. In the other limit, if its carbon can also become graphite with no barrier, which may be too easy, the precursor alone first goes on depositing at 200 °C in rev-vdW-DF2. Only bare C atoms and chains become graphite, so any other fragments can jam the face, and delay that by over 100 K. In optB88-vdW the equations couldn't be integrated at some temperatures up to 400 °C, which count as giving no growth. Near or below the simulated amounts of Cl* and SiCl*, DFT's layers rebuild the face or react, so their saturation is unsure, and a real face may go on reacting.", "rev-vdW-DF2": {"outcomes": {"50 to 100 °C": "no growth of TiSi2, with solid TiCl3 favoured", "125 to 400 °C": "no growth of TiSi2, with solid C favoured", "425 to 550 °C": "self-limited growth, with solid C favoured", "575 °C": "no growth of TiSi2, with solid C favoured", "600 to 650 °C": "no growth of TiSi2, with solid SiC favoured"}, "°C": [100, 150, 200, 250, 300, 350, 400], "Ti in a cycle": [0, 0, 0, 0.02, 0.09, 0.11, 0.14], "Si in a cycle": [0, 0, 0, 0.04, 0.18, 0.23, 0.29], "Ti from the precursor alone, with no sink for its carbon": [0, 0, 0, 0, 0, 0, 0], "Ti from the precursor alone, if its residues can form solids, and its carbon graphite, with no barrier": [0, 0, 0.21, null, 1.2, 1.6, 1.6], "C left in broken ligands by its first dose": [1.4, 1.8, 2.2, 2.9, 3.4, 3.8, 4.1], "at_400_°C_where_the_cycles_give_no_growth": {"left_on_each_nm2": {"Si*": 13, "C*": 3.6, "C2*": 0.12}, "most_limiting_step": "Ti(CH3)Cl3* → Ti(CH3)Cl2* + Cl*, in the dose and purge of Ti(CH3)Cl3. Its barrier on the bare face is 0.13 eV. Made ten times faster both ways, it raises the growth a few cycles later from 0.14 to 0.59, the most of 18 tried that pile up no residue. Over the last 20 of 200 more cycles the mean growth is 0.59 with that haste, and 0.14 without."}}, "r²SCAN+rVV10": {"outcomes": {"50 °C": "no growth of TiSi2", "75 to 125 °C": "no growth of TiSi2, with solid TiCl3 favoured", "150 to 500 °C": "no growth of TiSi2, with solid C favoured", "525 to 650 °C": "no growth of TiSi2, with solid SiC favoured"}, "°C": [100, 150, 200, 250, 300, 350, 400], "Ti in a cycle": [0, 0, 0, 0, 0, 0, 0.062], "Si in a cycle": [0, 0, 0, 0, 0, 0.0057, 0.12], "Ti from the precursor alone, with no sink for its carbon": [0, 0, 0, 0, 0, 0, 0], "Ti from the precursor alone, if its residues can form solids, and its carbon graphite, with no barrier": [0, 0, 0, 0.16, 0.6, 0.83, 1.1], "still_changing_in_the_last_cycle": "350 °C", "C left in broken ligands by its first dose": [1.3, 1.4, 1.7, 2.2, 2.7, 3.2, 3.7], "at_400_°C_where_the_cycles_give_no_growth": {"left_on_each_nm2": {"Si*": 11, "C*": 3.2, "C2*": 0.84, "SiCl*": 0.052}, "most_limiting_step": "Ti(CH3)Cl3* → Ti(CH3)Cl2* + Cl*, in the dose and purge of Ti(CH3)Cl3. Its barrier on the bare face is 0.14 eV. Made ten times faster both ways, it raises the growth a few cycles later from 0.062 to 0.27, the most of 16 tried that pile up no residue. Over the last 20 of 200 more cycles the mean growth is 0.25 with that haste, and 0.062 without."}}, "optB88-vdW": {"outcomes": {"50 °C": "no growth of TiSi2, with solid TiCl3 favoured", "75 °C": "no growth of TiSi2, with solid SiC favoured", "100 to 200 °C": "no growth of TiSi2, with solid C favoured", "225 °C": "the equations couldn't be integrated", "250 to 450 °C": "no growth of TiSi2, with solid C favoured", "475 to 650 °C": "no growth of TiSi2, with solid SiC favoured"}, "°C": [100, 150, 200, 250, 300, 350, 400], "Ti in a cycle": [0, 0, 0, 0.016, 0.063, 0.08, 0.081], "Si in a cycle": [0, 0, 0, 0.032, 0.13, 0.16, 0.16], "Ti from the precursor alone, with no sink for its carbon": [0, 0, 0, 0, 0, 0, 0], "Ti from the precursor alone, if its residues can form solids, and its carbon graphite, with no barrier": [0, 0, 0.28, 1.7, 7.5, 21, 19], "C left in broken ligands by its first dose": [2.7, 3.1, 3.3, 3.9, 4.1, 4.3, 4.5], "at_400_°C_where_the_cycles_give_no_growth": {"left_on_each_nm2": {"Si*": 13, "C*": 3.7}, "most_limiting_step": "Ti(CH3)Cl3* → Ti(CH3)Cl2* + Cl*, in the dose and purge of Ti(CH3)Cl3. Its barrier on the bare face is 0.14 eV. Made ten times faster both ways, it raises the growth a few cycles later from 0.081 to 0.22, the most of 17 tried that pile up no residue. Over the last 20 of 200 more cycles the mean growth is 0.22 with that haste, and 0.081 without."}}, "RPBE": {"outcomes": {"50 to 650 °C": "no growth of TiSi2"}, "°C": [100, 150, 200, 250, 300, 350, 400], "Ti in a cycle": [0, 0, 0, 0, 0, 0, 0], "Si in a cycle": [0, 0, 0, 0, 0, 0, 0], "Ti from the precursor alone, with no sink for its carbon": [0, 0, 0, 0, 0, 0, 0], "Ti from the precursor alone, if its residues can form solids, and its carbon graphite, with no barrier": [0, 0, 0, 0, 0, 0, 0], "C left in broken ligands by its first dose": [0, 0, 0, 0, 0, 0, 0], "at_400_°C_where_the_cycles_give_no_growth": {"left_on_each_nm2": {"Si*": 3.8}}}, "rev-vdW-DF2, if every adsorbate crowds every other": {"50 °C": "no growth of TiSi2, with solid SiC favoured", "75 to 250 °C": "no growth of TiSi2", "275 to 300 °C": "no growth of TiSi2, with solid C favoured", "325 to 425 °C": "no growth of TiSi2, with solid C favoured; the precursor by itself deposits more if its residues can form TiC", "450 °C": "self-limited growth, with solid C favoured; the precursor by itself deposits more if its residues can form TiC", "475 to 650 °C": "no growth of TiSi2, with solid C favoured; the precursor by itself deposits more if its residues can form TiC"}, "rev-vdW-DF2, if a metal atom can join or leave the film with one halogen, as at a kink": {"50 to 100 °C": "no growth of TiSi2, with solid TiCl3 favoured", "125 to 400 °C": "no growth of TiSi2, with solid C favoured", "425 to 525 °C": "self-limited growth, with solid C favoured", "550 to 575 °C": "no growth of TiSi2, with solid C favoured", "600 to 650 °C": "no growth of TiSi2, with solid SiC favoured"}}, "one_simulated_cycle": {"about": "Cycle 6 of rev-vdW-DF2's simulation at 425 °C, on each nm². Only the largest amounts are given.", "doses": [{"dose": "Ti(CH3)Cl3", "gases_given_off_less_taken_up": {"H2(g)": 1.9, "Ti(CH3)Cl3(g)": -1.3, "TiCl4(g)": 0.61, "SiCl2(g)": 0.51, "TiCl3(g)": 0.13, "C2H2(g)": 0.0057}, "left_after_its_purge": {"Si*": 12, "C*": 3.1, "C2*": 1.0}, "change_in_solids": {"TiSi2(s)": 0.53}}, {"dose": "SiH2Cl2", "gases_given_off_less_taken_up": {"SiH2Cl2(g)": -530, "H2(g)": 520, "SiCl2(g)": 520, "C2H2(g)": 0.63, "TiCl4(g)": 0.38, "HCl(g)": 0.12, "TiCl3(g)": 0.0055}, "left_after_its_purge": {"Si*": 13, "C*": 3.6, "C2*": 0.089}, "change_in_solids": {"TiSi2(s)": -0.38}}]}, "simulated_window_up_to_400_°C": {"rev-vdW-DF2": "none", "r²SCAN+rVV10": "none", "optB88-vdW": "none", "RPBE": "none", "agreement": "No functional has one.", "rev-vdW-DF2, if every adsorbate crowds every other": "none", "rev-vdW-DF2, if a metal atom can join or leave the film with one halogen, as at a kink": "none"}}